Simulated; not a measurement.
{"formula": "Mg2GaAl2", "space_group": "Cmmm", "property": "optical response and colour of a metal", "method": {"name": "r²SCAN", "program": "dft", "known_error": "In our tests on 21 metals, its reflectance near 633 nm missed the measured one by 4 percentage points in the median, but by 19 to 28 in copper, TiN and AuAl₂, and in an earlier test by 38 in VN."}, "notes": ["The spectrum is that of independent particles, without local fields or spin–orbit coupling. The free electrons' damping isn't calculated, but taken as 0.1 eV. The transitions between bands are smeared by 0.1 eV, and their lifetimes, which would smooth peaks and dips, are left out.", "A reflectance is a flat surface's at normal incidence, and the colour is that of its mirror reflection in daylight. They and ε are means over polarisations. The film is free-standing and has that mean ε, and the sunlight is AM1.5G. The sphere is far smaller than the wavelength, and a value for a range is a mean over photon energy. The dip is the lowest clear local minimum from 390 to 750 nm, and its place is only rough.", "The lowest plasmon is taken as the first energy at which ε₁ rises through zero with an ε₂ under 2, or under 5 if that zero is sharp. The strongest peak of energy loss can lie far higher. Over 8 eV ε₁ often grazes zero, so the plasmon can be many eV wide, and another zero could have counted. Its energy hasn't been tested against measurement."], "values": {"unscreened_plasma_energy_of_free_electrons_eV": 8.96, "least_unscreened_plasma_energy_over_polarisations_eV": 8.47, "polarisation_of_plasmon_and_onset": "none, as they are those of the mean ε", "lowest_plasmon_eV": 13.65, "interband_onset_eV": null, "reflectance_percent": {"450 nm": 83, "550 nm": 82, "633 nm": 84, "650 nm": 85}, "permittivity_at_633_nm": {"ε1": -36, "ε2": 24}, "dip_in_reflectance": {"wavelength_nm": 580, "reflectance_percent": 81}, "interband_ε2": {"0.5 eV": 71, "0.75 eV": 60, "1 eV": 47, "1.25 eV": 41, "1.5 eV": 48, "2 eV": 22, "3 eV": 8.7, "5 eV": 1.6}, "plasmonic_quality_−ε1/ε2_at_633_nm": 1.5, "colour_CIELAB": {"L*": 93, "a*": 0, "b*": -1, "C*": 1}, "sunlight_absorbed_by_an_opaque_piece_percent": 16, "daylight_through_a_10_nm_film_percent": 12, "width_of_hyperbolic_range_eV": 0.0, "absorption_of_a_small_sphere_in_water_um2_per_um3": {"400 to 700 nm": 5.5, "700 to 1350 nm": 1.6}, "mean_interband_ε2_from_800_to_2500_nm": 52}, "structure": {"cell": {"a": 4.475, "b": 13.877, "c": 2.972}, "sites": [["Mg", "4i", 0, 0.1095, 0], ["Ga", "2c", 0.5, 0, 0.5], ["Al", "4j", 0, 0.3017, 0.5]], "relaxed_in": "r²SCAN", "starting_structure": "a calculated one from the Alexandria database"}, "ground_state": {"method": "r²SCAN", "program": "dft", "energy_above_hull_meV_per_atom": 79, "magnetic_order": "none"}, "notes_on_the_results": {"notes": ["The free electrons' plasma energy is 8.96 eV (8.5 along a, 9.3 along b and 9.0 along c). With the transitions between bands, the lowest plasmon lies at 13.65 eV, where the mean ε₁ rises through zero and ε₂, with the free electrons' part, is 0.06.", "The mean ε₂ of the transitions between bands is already over 1 at 0.3 eV, the lowest energy that is looked at, so no onset is given. A clear window, in which it stays under 1 just above the plasmon, is looked for only where the plasmon lies under 5 eV.", "At 633 nm, depending on the polarisation, it reflects 81% along a, 89% along b and 82% along c, a contrast of 8 points.", "The absorption of a small sphere of it in water has no strong, clear peak between 0.5 and 5 eV, but rises to 55 μm² per μm³ by 5 eV. The sphere's plasmon needs ε₁ near −3.5 and a small ε₂.", "From 1.29 eV to 1.47 eV, ε₁ is negative for one polarisation and positive for another. But to count as hyperbolic it has to be larger in size than ε₂ in both, and no such range is 0.05 eV wide. Within that stretch it comes nearest at 1.38 eV, where ε is 6.4 + 52i along a, −54 + 60i along b and −64 + 29i along c.", "The remaining notes are on the crystal's structure and ground state.", "The crystal's relaxation began in space group P2/m with 5 atoms in the primitive cell, and ended within 0.03 Å of the higher symmetry of space group Cmmm."]}, "run_times": {"this_property": ["r²SCAN single point with independent-particle optics (5 atoms, 640 k-points, 320-point k-mesh for the optics, 50 bands, k·p interpolation between the k-points): 63 s on 4 vCPUs (AMD EPYC)."]}}